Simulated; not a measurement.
{"formula": "Fr3TiCl6", "space_group": "C2/c", "property": "relaxed structure and formation energy", "method": {"name": "r²SCAN+U+rVV10 (U = 1.4 eV on Ti)", "program": "dft", "known_error": "On oxides and halides with a U in our tests, it missed measured formation enthalpies by 0.03 eV per atom and volumes by 2% on average."}, "notes": ["A learned potential took the relaxation's first steps, and DFT finished it. No distortion of lower symmetry was looked for, except any that an order of spins or orbitals brings, so the crystal may be unstable against one.", "The values with spin–orbit coupling rest on a further run, with no atom moved and the spins started along c. All the others leave it out.", "The hull is built from a list of measured and predicted phases of these elements, in the same method. Most of those were relaxed by a learned potential and then loosely by DFT, which in a few left the potential's cell as it was.", "The energies of the metals with a U, and of O₂, F₂ and Cl₂, each have a shift that is fitted to measured formation enthalpies.", "A label such as Fr1 counts that element's sites, in the structure's order.", "The crystal's structure is within 0.1 Å of space group R-3c.", "The formation energy is relative to bcc Fr (a calculated form, as the solid has never been made), Ti's fitted energy and Cl₂'s fitted energy.", "Our list of phases has no other structure of this formula, so none was compared.", "Nearly all the compounds of Fr from which the hull is built are copies of like elements' compounds, so a missing competing phase is likelier than usual.", "Francium has no stable isotope, so this crystal is radioactive.", "In our tests on five chlorides and bromides, the gap in r²SCAN with a U was up to 1.5 eV too narrow.", "r²SCAN+U+rVV10 can choose the wrong magnetic order, or give one to a crystal that really has none.", "A U can give moments to a compound with one d electron that really has none, as it does the metal SrVO₃, and VO₂, whose ions really pair.", "With a U, an order of the d orbitals can distort a crystal far more than it really does."], "caution": "Some of these results are doubtful; see the notes after them.", "structure": {"cell": {"a": 13.108, "b": 12.649, "c": 9.125, "beta": 92.39}, "sites": [["Fr", "4e", 0, 0.5942, 0.25], ["Fr", "8f", 0.1729, 0.0778, 0.5956], ["Ti", "4c", 0.25, 0.25, 0], ["Cl", "8f", 0.0857, 0.1666, 0.9357], ["Cl", "8f", 0.1576, 0.4061, 0.0798], ["Cl", "8f", 0.2435, 0.176, 0.2501]], "relaxed_in": "r²SCAN+U+rVV10 (U = 1.4 eV on Ti)", "before_relaxation": {"source": "a guess, made by putting other elements into another crystal's structure, with its cell estimated from like compounds, by learned potentials and a fit to DFT's volumes", "space_group": "R-3c", "cell": {"a": 12.728, "c": 16.471}, "sites": [["Fr", "18e", 0.3465, 0, 0.25], ["Ti", "6b", 0, 0, 0], ["Cl", "36f", 0.0094, 0.1627, 0.413]]}}, "values": {"formation_energy_eV_per_atom": -2.134, "energy_above_hull_meV_per_atom": 25, "band_gap_eV": 1.82, "gap_is_direct": false, "least_direct_gap_eV": 1.83, "density_g_per_cm3": 4.08, "volume_Å3_per_atom": 37.79, "magnetic_order": "ferromagnetic", "kind_of_order_is_decided_in_this_method": false, "net_moment_μB_per_formula_unit": 1.0, "formation_energy_with_spin_orbit_eV_per_atom": -2.134, "band_gap_with_spin_orbit_eV": 1.81, "dimensions_of_bonding": 3, "is_polar": false, "nearest_neighbours_Å": {"Ti–Cl": 2.44, "Fr–Cl": 3.52}, "neighbours": {"Fr1": "8 Cl at 3.52 to 3.62 Å", "Fr2": "8 Cl at 3.54 to 3.63 Å", "Ti": "6 Cl (2 at 2.44, 2 at 2.45 and 2 at 2.47 Å) [TiCl₆ octahedron]", "Cl1": "1 Ti at 2.45 Å and 4 Fr at 3.54 to 3.62 Å", "Cl2": "1 Ti at 2.44 Å and 4 Fr at 3.54 to 3.63 Å", "Cl3": "1 Ti at 2.47 Å and 4 Fr at 3.52 to 3.61 Å"}, "lowest_mixture_of_other_formulas": [{"formula": "Fr3Ti2Cl9", "space_group": "Cmc2_1", "share_of_atoms": 0.7, "formation_energy_eV_per_atom": -2.137, "structure_is_by_analogy": true}, {"formula": "FrCl", "space_group": "Pm-3m", "share_of_atoms": 0.3, "formation_energy_eV_per_atom": -2.21, "structure_is_by_analogy": true}], "energy_above_that_mixture_meV_per_atom": 25}, "notes_on_the_results": {"notes": ["The crystal's relaxation began in space group R-3c with 20 atoms in the primitive cell, and didn't keep that symmetry.", "The magnetic order is undecided, since the lowest states are too close to rank with confidence. The spins lie 7.8 Å or more apart and hardly couple, so they would be paramagnetic at all but the lowest temperatures.", "Occupations of the d shells' natural orbitals, out of 1 for each spin, with U = 1.4 eV on Ti: Ti, majority 0.99, 0.26, 0.23, 0.10 × 2 and minority 0.23, 0.22, 0.09 × 2, 0.07.", "The electrons with a U may settle in several states, and this is the lowest that a search found in this cell. The orbitals with a U have less symmetry than the starting structure, and the atoms were free to follow.", "The band gap is indirect, from the zone-boundary point k = (1, 0, 0) to the zone-boundary point k = (0.5, 0.5, −0.5). Both edges of the gap belong to the majority spin. The least direct gap within one spin lies at the zone-boundary point k = (1, 0, 0). Here k is in the reciprocal axes of the conventional cell."]}, "run_times": {"relaxation_and_ground_state": ["The learned potential PET-MAD, first guess at the structure, which DFT may not use (20 atoms): 12 s on 4 vCPUs (Intel Xeon).", "r²SCAN+U+rVV10 single point, 16 runs (spin-polarised): from 27 s (20 atoms, 12 k-points, light settings) to 2.1 min (20 atoms, 18 k-points) on 16 vCPUs (Intel Xeon), summing to 16 min.", "r²SCAN+U+rVV10 single point, 3 runs (20 atoms, light settings): from 65 s (8 k-points, spin-polarised) to 4.7 min (12 k-points) on 4 vCPUs (Intel Xeon), summing to 7.2 min.", "r²SCAN+U+rVV10 search for the lowest filling of the orbitals, 3 runs (20 atoms, 4 k-points, spin-polarised, light settings): 65 s to 18 min each on 4 vCPUs (Intel Xeon), summing to 33 min.", "r²SCAN+U+rVV10 relaxation, 6 runs (spin-polarised): from 1.7 min (20 atoms, 18 k-points, 2 steps) to 17 min (40 atoms, 24 k-points, 2 steps) on 16 vCPUs (Intel Xeon), summing to 49 min.", "r²SCAN+U+rVV10 single point with band energies, 3 runs (20 atoms, spin-polarised): from 1.8 min (48 k-points, bands at 30 k-points) to 2.3 min (12 k-points, bands at 13 k-points) on 16 vCPUs (Intel Xeon), summing to 6.2 min.", "r²SCAN+U+rVV10+SOC single point with band energies (20 atoms, 12 k-points, bands at 13 k-points): 9.6 min on 16 vCPUs (Intel Xeon).", "Together these used 24 vCPU-hours."]}}